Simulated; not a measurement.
{"formula": "Ti5NbZn2", "space_group": "I4/mmm", "property": "magnetic ground state among collinear orders", "method": {"name": "r²SCAN", "program": "dft", "known_error": "On metals with no moment on V to Ni or in an f shell in our tests, it told rightly whether a magnet has a net moment or is an antiferromagnet in 4 of 7, gave moments to 7 of 18 that have no magnetic order, and made weak magnets' moments several times too large. Its competing phases and elements may have used any of our builds. Put on one zero, their energies agreed within 0.13 meV per atom in nine of ten, but about one magnetic run in fifty ended in another state."}, "notes": ["The moments are spins alone, and a site's is that within a sphere whose radius is about 0.4 of its atom's shortest bond.", "A label such as Ti1 counts that element's sites, in the structure's order.", "r²SCAN can give a metal moments that are too large, or that the real one lacks, and can choose the wrong order."], "caution": "Some of these results are doubtful; see the notes after them.", "values": {"magnetic_order": "ferromagnetic", "kind_of_order_is_decided_in_this_method": true, "net_moment_μB_per_formula_unit": 2.92, "magnetisation_T": 0.26, "site_moments_μB": {"Ti1": 1.02, "Ti2": 0.35, "Nb": -0.32}, "spin_polarisation_at_fermi_level_percent": -1, "list_of_orders": [{"order": "parallel spins", "energy_meV_per_magnetic_atom": 0}, {"order": "spins opposed in none of the Ti1–Ti2 pairs at 2.79 Å, all of the Ti2–Ti2 pairs at 3.08 Å, all at 4.48 Å and none of the Ti1–Ti1 pairs at 4.59 Å", "energy_meV_per_magnetic_atom": 14.0}, {"order": "spins opposed in 1/8 of the Ti1–Ti2 pairs at 2.79 Å, none of the Ti2–Ti2 pairs at 3.08 Å, 1/4 at 4.48 Å and 1/4 of the Ti1–Ti1 pairs at 4.59 Å", "energy_meV_per_magnetic_atom": 22}]}, "structure": {"cell": {"a": 4.593, "c": 12.506}, "sites": [["Ti", "2a", 0, 0, 0], ["Ti", "8g", 0, 0.5, 0.1268], ["Nb", "2b", 0, 0, 0.5], ["Zn", "4e", 0, 0, 0.2489]], "relaxed_in": "r²SCAN", "starting_structure": "a calculated one from the Alexandria database"}, "ground_state": {"method": "r²SCAN", "program": "dft", "energy_above_hull_meV_per_atom": 51}, "notes_on_the_results": {"notes": ["By their coarse meshes of k-points, the list's energies can be several meV off.", "The polarisation is averaged over about 0.1 eV, and is negative since it favours the minority spin.", "The opposed moments on Nb are too small to count in the order's name, and over 0.5 μB they would make it ferrimagnetic.", "This is the lowest state found from seven collinear starts. The list's distances and energies, per magnetic atom, are from rougher runs with fewer k-points, on the structure relaxed from parallel spins. With the full k-points, and relaxed only where that promised a gain, the best other state lies 13.9 meV per magnetic atom higher. The list leaves out further states, from +56 up. The atoms that count as magnetic here are 1/5 of the Ti."]}}